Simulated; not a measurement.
{"formula": "Ti2Fe2Rh2InGa", "space_group": "P-4m2", "property": "magnetic ordering temperature, exchange couplings and magnons", "method": {"name": "r²SCAN linear response, with a classical Monte Carlo", "program": "The DFT code and UppASD 6.0.2"}, "notes": ["The spins are turned slightly, with all the electrons free to relax, and the energy is mapped on E = −Σ J e·e over pairs of unit vectors, so a positive J favours parallel spins.", "The Curie–Weiss temperature is much rougher than an ordering temperature, and can have the wrong sign where couplings compete.", "A coupling's neighbours are the number of such pairs that an atom of its first site has, on average.", "The remaining notes are on the crystal's structure and ground state.", "r²SCAN puts the magnetic metals Cr, Fe and Co too low in energy beside many of their compounds, so one that has been made can seem unstable, most of all where that element is among its competing phases.", "r²SCAN can give a metal moments that are too large, or that the real one lacks, and can choose the wrong order."], "caution": "Some of these results are doubtful; see the notes after them.", "values": {"neel_temperature_K": 534, "mean_field_temperature_K": 645, "curie_weiss_temperature_K": -354, "model_keeps_the_order": true, "magnon_bandwidth_meV": 244, "fastest_magnon_speed_km_per_s": 66, "mean_spins_with_what_they_induce_μB": {"Fe": 2.14}, "chief_couplings": [{"pair": "Fe–Fe", "distance_Å": 4.24, "neighbours": 4, "spins": "opposed", "J_meV": -14.4}, {"pair": "Fe–Fe", "distance_Å": 4.36, "neighbours": 2, "spins": "parallel", "J_meV": -12.9}, {"pair": "Fe–Fe", "distance_Å": 4.36, "neighbours": 2, "spins": "parallel", "J_meV": 1.3}, {"pair": "Fe–Fe", "distance_Å": 4.43, "neighbours": 4, "spins": "opposed", "J_meV": -15.1}, {"pair": "Fe–Fe", "distance_Å": 6.08, "neighbours": 2, "spins": "parallel", "J_meV": 5.6}, {"pair": "Fe–Fe", "distance_Å": 6.17, "neighbours": 4, "spins": "parallel", "J_meV": 12.9}, {"pair": "Fe–Fe", "distance_Å": 7.48, "neighbours": 4, "spins": "parallel", "J_meV": 1.0}, {"pair": "Fe–Fe", "distance_Å": 7.48, "neighbours": 12, "spins": "67% opposed", "J_meV": -0.4}, {"pair": "Fe–Fe", "distance_Å": 8.72, "neighbours": 2, "spins": "parallel", "J_meV": -1.2}, {"pair": "Fe–Fe", "distance_Å": 8.72, "neighbours": 2, "spins": "parallel", "J_meV": -0.8}]}, "structure": {"cell": {"a": 4.361, "c": 6.084}, "sites": [["Ti", "1a", 0, 0, 0], ["Ti", "1c", 0.5, 0.5, 0.5], ["Fe", "2g", 0, 0.5, 0.2613], ["Rh", "2g", 0, 0.5, 0.7321], ["In", "1b", 0.5, 0.5, 0], ["Ga", "1d", 0, 0, 0.5]], "relaxed_in": "r²SCAN", "starting_structure": "a calculated one from the Open Quantum Materials Database"}, "ground_state": {"method": "r²SCAN", "program": "dft", "energy_above_hull_meV_per_atom": 97, "magnetic_order": "antiferromagnetic"}, "notes_on_the_results": {"notes": ["In this calculation it is a metal. The moment on Rh (0.11 μB) counts as induced, and not as a spin. Induced moments are by Hirshfeld's partitioning.", "All of one atom's couplings add up to: Fe +167 meV. In such a sum each counts as positive where it favours this order. The model fades them out between 12 and 24 Å, and each sum is of the faded ones, though the chief couplings are given whole. In the model, parallel spins lie 129 meV per spin above this order, with the structure held.", "In the model this order is stable against every small turn, so no spiral, canting or other order lies lower.", "The magnons are from linear spin-wave theory without anisotropy. The higher magnons would be broadened by the electrons' spin flips.", "The response is on a k-mesh of 864 points, with a smearing of 0.1 eV.", "A metal's distant couplings converge slowly. In our test on 142 metals of up to 16 atoms, by the force theorem, a k-mesh 1.5 times as fine, with the couplings faded out by 36 Å, changed the mean-field temperature by a median 1%. It changed those stiffnesses and magnon speeds that we would give as values by a median 3%, and one in ten by over 14%, and it reversed the order's stability against small turns in 9 of the metals."]}, "run_times": {"this_property": ["r²SCAN single point (8 atoms, 150 k-points, spin-polarised, light settings): 15 s on 4 vCPUs (Intel Xeon).", "r²SCAN single point with exchange couplings (8 atoms, 864 k-points, spin-polarised): 10 min on 16 vCPUs (Intel Xeon).", "UppASD, classical Heisenberg Monte Carlo temperature scan with the model's ground state and spin waves (2 spins and 966 couplings per cell, supercells of some thousands of spins): 11 min on 2 vCPUs (Intel Xeon).", "Together these used 3.1 vCPU-hours."]}}